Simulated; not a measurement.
{"material": "amorphous Ti₉₀Ge₁₀ oxide", "family": "optical oxide films and glasses", "design": {"base": "Ti", "second": "Ge", "second_percent": 10, "third": null, "third_percent": 0, "fourth": null, "fourth_percent": 0}, "nominal_atomic_percent": {"Ge": 3.33, "O": 66.67, "Ti": 30.0}, "method": "One cell of this glass, which learned potentials quenched from the melt and DFT then relaxed. One cell's values scatter about the glass's. Springs kept the hot anions from pairing. So fast a quench leaves more disorder than a real glass has, and the composition may really crystallise or unmix. VASP then calculated the cells in r²SCAN+rVV10 at one k-point, without spin. A learned potential proposes how the ions follow a strain or a field, and directions in which it slides are pinned. That can leave one cell's modulus a fifth too high. The moduli are Voigt's averages, an upper bound. Neighbours are counted within 1.32 times the cation's usual distance to its three nearest anions, and their means are over the cations. The mean bond length averages each kind of bond's median. The formation energy is from the elements' crystals and molecules, with no correction. The electrons' responses are plain r²SCAN's. The spectrum is of independent electrons on a finer mesh, with the empty bands raised by HSE06's shift. Tauc's line is fitted where α is 30,000 to 200,000 per cm, and no gap is given where it ends well below the cells' lowest transitions. The index is at 633 nm, from ε∞ in a finite field, with that spectrum's dispersion.", "check_against_measurements": {"summary": "Against measurements on dense films and bulk glasses of oxides and oxynitrides, this method's mean error, and its root-mean-square error in a change, were: density 1% low and 5% (45 cases); Young's modulus 18% low and 21% (29 cases); index 1% high and 3% (34 cases); dielectric constant κ 3% low and 37% (76 cases); Tauc gap 13% low and 23% (31 cases, and 1 with no value). Over amorphous materials of all sorts, they were 1% high and 2% for 50 bond lengths, and 1% high and 13% for 53 coordination numbers. No formation energy or thermal conductivity was compared.", "properties": {"density": {"bar": "met", "least_change_taken_as_resolved": "12%"}, "Young's modulus": {"bar": "missed, with an error in a change of 21% (23% among films), against a bar of 11% and 64% for predicting no change", "least_change_taken_as_resolved": "26%"}, "refractive index": {"bar": "missed, with an error in a change of 4.1% among films, against a bar of 3.5% and 19% for predicting no change", "least_change_taken_as_resolved": "7%"}, "dielectric constant κ": {"bar": "missed, with an error in a change of 37% (45% among films), against a bar of 15% and 90% for predicting no change", "least_change_taken_as_resolved": "57%"}, "Tauc gap": {"bar": "missed, with an error in a change of 23%, against a bar of 9% and 39% for predicting no change", "least_change_taken_as_resolved": "26%"}, "mean bond length": {"bar": "missed, with an error in a change of 2.7% among films, against a bar of 2% and 22% for predicting no change", "least_change_taken_as_resolved": "4%"}, "mean coordination number": {"bar": "missed, with an error in a change of 13% (15% among films), against a bar of 10% and 69% for predicting no change", "least_change_taken_as_resolved": "17%"}}}, "atoms_in_the_cell": {"Ge": 3, "O": 66, "Ti": 30}, "density_g_per_cm3": 3.995, "youngs_modulus_gpa": 131.324, "mean_coordination": 5.606, "mean_bond_length_angstrom": 1.92, "formation_energy_ev_per_atom": -3.15, "static_dielectric_constant": 29.016, "refractive_index": 2.378, "tauc_gap_ev": 4.084, "bulk_modulus_gpa": 94.841, "shear_modulus_gpa": 51.734, "electronic_dielectric_constant": 5.317, "hse06_gap_between_levels_at_gamma_ev": 4.078, "failures": [], "structure_from_the_learned_potential": {"cubic_cell_side_angstrom": 10.391, "positions_angstrom": {"Ge": [[2.954, 9.782, 7.16], [0.955, 9.554, 1.322], [0.292, 9.847, 8.989]], "O": [[5.146, 5.277, 5.364], [1.826, 3.294, 1.083], [9.376, 1.375, 4.72], [0.674, 5.726, 10.179], [3.155, 8.639, 8.443], [5.035, 7.075, 7.679], [1.108, 6.971, 4.287], [6.1, 6.043, 2.298], [7.55, 8.248, 7.459], [3.129, 6.964, 0.97], [5.966, 7.875, 5.261], [8.447, 3.471, 5.972], [1.456, 0.526, 4.89], [9.209, 9.345, 5.367], [7.49, 6.018, 6.403], [5.604, 0.232, 8.06], [2.345, 2.483, 3.66], [9.303, 10.33, 7.797], [7.08, 4.243, 4.174], [0.532, 4.797, 7.677], [3.693, 1.207, 9.603], [3.747, 8.92, 5.876], [7.654, 8.032, 1.212], [7.285, 9.976, 9.622], [0.231, 8.05, 8.865], [3.695, 1.344, 1.853], [5.8, 2.603, 6.42], [1.87, 3.225, 9.035], [4.858, 8.891, 10.321], [9.951, 6.872, 6.581], [8.873, 9.682, 2.677], [4.079, 4.246, 0.578], [1.798, 9.842, 10.179], [2.605, 6.127, 6.431], [9.753, 9.72, 0.229], [3.705, 7.207, 3.975], [6.38, 9.826, 3.507], [1.149, 0.855, 1.835], [6.921, 0.014, 5.894], [9.547, 3.542, 2.711], [1.35, 5.522, 2.122], [0.4, 2.068, 6.756], [8.943, 5.919, 1.617], [7.077, 4.295, 0.431], [1.204, 9.861, 7.296], [7.274, 1.717, 3.554], [9.692, 3.674, 10.216], [8.407, 1.521, 0.888], [3.574, 4.832, 3.147], [0.526, 4.234, 4.933], [3.42, 1.043, 6.902], [8.5, 7.168, 4.039], [5.761, 6.288, 9.902], [8.349, 6.371, 9.256], [4.233, 3.704, 8.315], [6.13, 0.477, 1.251], [2.364, 9.168, 2.603], [5.239, 3.067, 2.817], [8.604, 2.419, 8.425], [2.752, 3.53, 6.251], [4.269, 0.481, 4.119], [3.008, 5.878, 9.07], [6.544, 4.625, 8.086], [0.424, 7.959, 1.875], [6.055, 2.382, 9.524], [0.549, 1.301, 9.307]], "Ti": [[2.537, 0.559, 3.287], [8.073, 0.064, 4.196], [4.781, 1.971, 7.726], [3.345, 3.271, 2.278], [2.289, 7.187, 2.849], [5.509, 1.176, 2.833], [5.287, 0.161, 9.985], [4.306, 6.909, 5.713], [2.564, 4.487, 7.848], [9.042, 7.676, 2.401], [10.369, 2.964, 8.395], [8.414, 7.509, 5.806], [4.097, 7.466, 9.367], [7.479, 10.007, 7.764], [7.135, 6.21, 0.85], [2.066, 1.649, 10.381], [1.506, 2.751, 5.318], [8.525, 3.053, 4.132], [5.404, 4.88, 3.504], [10.121, 6.389, 8.74], [5.444, 4.144, 9.736], [5.453, 9.57, 5.1], [10.276, 4.584, 1.426], [0.914, 5.891, 5.68], [2.435, 5.381, 0.455], [6.787, 6.457, 8.129], [10.371, 0.309, 5.997], [6.827, 4.16, 6.17], [8.007, 2.796, 10.098], [8.05, 10.15, 0.929]]}}, "structure_relaxed_by_dft": {"cubic_cell_side_angstrom": 10.404, "positions_angstrom": {"Ge": [[2.953, 9.792, 7.157], [0.945, 9.586, 1.322], [0.289, 9.864, 8.995]], "O": [[5.155, 5.284, 5.371], [1.803, 3.333, 1.111], [9.385, 1.367, 4.723], [0.683, 5.73, 10.21], [3.152, 8.647, 8.448], [5.047, 7.087, 7.694], [1.117, 7.022, 4.306], [6.094, 6.024, 2.291], [7.561, 8.26, 7.474], [3.151, 6.977, 0.996], [5.964, 7.886, 5.275], [8.46, 3.474, 5.958], [1.452, 0.487, 4.903], [9.213, 9.354, 5.373], [7.506, 6.031, 6.411], [5.611, 0.237, 8.062], [2.331, 2.472, 3.672], [9.31, 10.346, 7.799], [7.071, 4.231, 4.169], [0.542, 4.802, 7.712], [3.707, 1.215, 9.627], [3.743, 8.925, 5.871], [7.664, 8.029, 1.21], [7.3, 9.991, 9.631], [0.228, 8.06, 8.879], [3.68, 1.344, 1.85], [5.807, 2.627, 6.408], [1.881, 3.223, 9.064], [4.883, 8.888, 10.315], [9.972, 6.881, 6.604], [8.863, 9.687, 2.677], [4.087, 4.236, 0.574], [1.802, 9.878, 10.189], [2.619, 6.132, 6.459], [9.762, 9.735, 0.232], [3.71, 7.18, 3.98], [6.374, 9.828, 3.511], [1.14, 0.869, 1.856], [6.924, 0.011, 5.895], [9.561, 3.554, 2.727], [1.35, 5.568, 2.134], [0.401, 2.088, 6.756], [8.958, 5.918, 1.622], [7.088, 4.295, 0.416], [1.201, 9.893, 7.308], [7.28, 1.698, 3.54], [9.71, 3.672, 10.235], [8.414, 1.521, 0.891], [3.57, 4.806, 3.163], [0.562, 4.283, 4.951], [3.431, 1.046, 6.918], [8.542, 7.163, 4.054], [5.778, 6.288, 9.907], [8.366, 6.364, 9.273], [4.233, 3.711, 8.322], [6.13, 0.48, 1.241], [2.369, 9.184, 2.607], [5.235, 3.056, 2.82], [8.617, 2.438, 8.427], [2.767, 3.531, 6.267], [4.264, 0.488, 4.118], [3.015, 5.889, 9.099], [6.546, 4.635, 8.086], [0.419, 7.978, 1.875], [6.071, 2.386, 9.513], [0.547, 1.312, 9.319]], "Ti": [[2.514, 0.557, 3.315], [8.075, 0.054, 4.202], [4.801, 1.986, 7.713], [3.345, 3.26, 2.281], [2.279, 7.226, 2.841], [5.495, 1.171, 2.821], [5.296, 0.152, 9.987], [4.312, 6.918, 5.703], [2.575, 4.497, 7.863], [9.056, 7.663, 2.399], [10.387, 2.968, 8.417], [8.451, 7.518, 5.818], [4.113, 7.473, 9.357], [7.48, 10.022, 7.772], [7.151, 6.212, 0.856], [2.083, 1.657, 10.386], [1.507, 2.785, 5.327], [8.511, 3.037, 4.127], [5.4, 4.872, 3.511], [10.144, 6.389, 8.775], [5.459, 4.151, 9.737], [5.453, 9.582, 5.1], [10.32, 4.56, 1.433], [0.934, 5.933, 5.691], [2.456, 5.398, 0.476], [6.804, 6.473, 8.138], [10.368, 0.322, 6.009], [6.842, 4.189, 6.165], [8.017, 2.792, 10.106], [8.056, 10.16, 0.933]]}}, "run_times": ["melt and quench on the learned potential PET-MAD-S 1.6 (with VASP's single points, to correct its pressure), 6 runs (99 to 102 atoms): 7,593 to 8,027 s each on 4 vCPUs (AMD EPYC).", "r²SCAN+rVV10 relaxation in VASP, 6 runs (99 to 102 atoms): 812 to 11,919 s each on 16 vCPUs (AMD EPYC, Intel Xeon).", "r²SCAN response to a field in VASP, 4 runs (99 to 102 atoms): 1,105 to 1,936 s each on 16 vCPUs (AMD EPYC, Intel Xeon).", "r²SCAN+rVV10 force constants in VASP, 4 runs (99 to 102 atoms): 1,087 to 3,791 s each on 16 vCPUs (AMD EPYC, Intel Xeon).", "r²SCAN+rVV10 elastic constants in VASP, 6 runs (99 to 102 atoms): 2,260 to 7,213 s each on 16 vCPUs (AMD EPYC).", "HSE06 levels in VASP, 4 runs (99 to 102 atoms): 214 to 379 s each on 16 vCPUs (AMD EPYC).", "r²SCAN optical spectrum in VASP, 4 runs (99 to 102 atoms): 500 to 949 s each on 16 vCPUs (AMD EPYC)."]}